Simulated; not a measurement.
{"material": "amorphous Er₀.₆Si₀.₄O₁.₇ on GaN", "family": "amorphous insulators on GaN and silicon carbide", "design": {"channel": "GaN", "host": "Er", "guest": "Si", "share": 0.4, "nitrogen": 0}, "what": "one cell of amorphous Er₀.₆Si₀.₄O₁.₇", "formula": "Er24O68Si16", "method": "Quenched from the melt with the learned potential PET-MAD, which also gave the vibrations, and relaxed with its cell in r²SCAN (our DFT code). The gap with vibrations is from one snapshot, so its difference from the gap at rest is noisy. A gap is at Γ. It passes over one filled level for every 20 anions, and up to as many empty ones that are spread over fewer than ten atoms. The optical permittivity is from r²SCAN in VASP.", "check_against_measurements": {"summary": "Barriers for holes were compared with 18 photoemission values from three groups, mostly of simple oxides on GaN. A change of insulator within one group's values was 0.63 eV off, against 1.03 eV for predicting no change, but among the metal oxides alone it was hardly better than predicting no change. Barriers for electrons failed the same check (1.6 eV off, no better than no change), and oxynitrides, the interface's own dipole and the other properties are unchecked.", "properties": {"barrier for holes": {"bar": "missed, with an error in a change of 0.63 eV, where 0.5 was allowed and predicting no change gives 1.03", "least_change_taken_as_resolved": "0.65 eV"}}, "failed": {"barrier for electrons": "an error in a change of 1.63 eV, against a bar of 0.50 and 1.60 for predicting no change"}}, "known_limit": "Against 12 measured cases on GaN and SiC, ten of this method's conduction edges were within about 0.8 eV, as often high as low. MgO's was about 3 eV too low, and that of an oxide of Al and Ti 1.5 eV too high. So a change in the barrier for electrons between insulators was no better than predicting none. Where our DFT code holds a lanthanide's 4f shell in the core, it uses pslibrary's PAW files with an added f projector. That projector was set by agreement with VASP, so a repeat in VASP isn't wholly independent.", "caveats": ["The learned potential treated Er as Y. DFT has Er with its 4f shell in the core, so the edges leave out any 4f levels.", "By our own rule, a cell is partly crystallised if its cations' strongest Bragg peak is over half a perfect crystal's. Glassy ones have 0.15 to 0.4 of it, and some lie between.", "The hybrid's gaps of these glasses can miss those of real films by about 2 eV either way. Silica's is 9.9 eV against a measured 8.9 (Afanas'ev and Stesmans, 2000), and MgO's barriers on GaN are 2.3 eV for holes and 0.1 for electrons, against a measured 1.2 and 2.8 (Supardan and colleagues, 2019)."], "quench_ps": 13.8, "partly_crystallised": false, "density_g_cm3": 6.357, "optical_permittivity_zz": 3.113, "gap_ev": {"r2scan": 4.371, "hse06": 5.462, "dielectric_dependent_pbe0": 6.87, "dielectric_dependent_pbe0_with_vibrations": 6.824}, "cations": {"Er": {"anions_around": 6.583, "median_bond_angstrom": 2.272}, "Si": {"anions_around": 4.062, "median_bond_angstrom": 1.632}}, "largest_force_left_ev_angstrom": 0.056, "structure_from_learned_potential": {"lattice_angstrom": [[11.45, 0.0, 0.0], [0.0, 11.45, 0.0], [0.0, 0.0, 11.45]], "sites_fractional": [["Si", 0.9394, 0.6434, 0.2898], ["Er", 0.9008, 0.9288, 0.4175], ["Si", 0.7026, 0.1607, 0.4479], ["O", 0.1822, 0.5826, 0.9959], ["Er", 0.9668, 0.7772, 0.7812], ["O", 0.3956, 0.0912, 0.2624], ["Er", 0.9505, 0.8961, 0.0814], ["Si", 0.2058, 0.722, 0.9774], ["O", 0.3264, 0.0852, 0.9985], ["O", 0.9628, 0.3418, 0.2637], ["O", 0.935, 0.3278, 0.7888], ["Si", 0.4657, 0.0467, 0.9993], ["O", 0.9374, 0.4449, 0.6087], ["O", 0.5721, 0.4432, 0.5299], ["O", 0.7214, 0.7703, 0.1367], ["O", 0.8997, 0.086, 0.688], ["Si", 0.0649, 0.4083, 0.34], ["O", 0.0295, 0.4011, 0.0342], ["Er", 0.4692, 0.983, 0.3885], ["Si", 0.4928, 0.4584, 0.1486], ["Er", 0.6871, 0.8508, 0.5746], ["Er", 0.9337, 0.63, 0.5347], ["O", 0.7079, 0.9507, 0.767], ["O", 0.2961, 0.8007, 0.5905], ["Si", 0.8192, 0.0395, 0.7953], ["O", 0.3383, 0.8605, 0.3221], ["O", 0.077, 0.7762, 0.9543], ["Er", 0.7792, 0.401, 0.2123], ["Er", 0.217, 0.4226, 0.0911], ["O", 0.8155, 0.5748, 0.3132], ["O", 0.1319, 0.1364, 0.6016], ["O", 0.5993, 0.4703, 0.2396], ["O", 0.4592, 0.9183, 0.0509], ["O", 0.5575, 0.1355, 0.0561], ["O", 0.5111, 0.0515, 0.861], ["Si", 0.5616, 0.9516, 0.7732], ["O", 0.5231, 0.822, 0.8105], ["Er", 0.074, 0.0627, 0.7668], ["O", 0.9085, 0.1044, 0.0832], ["Er", 0.6152, 0.2574, 0.9168], ["Si", 0.1884, 0.0603, 0.4933], ["O", 0.7517, 0.5907, 0.5626], ["O", 0.1796, 0.1116, 0.3618], ["O", 0.4603, 0.563, 0.849], ["O", 0.968, 0.5703, 0.7966], ["Si", 0.5812, 0.5186, 0.9065], ["Er", 0.4515, 0.1772, 0.6094], ["O", 0.6286, 0.6421, 0.9666], ["O", 0.5444, 0.7292, 0.2713], ["O", 0.3988, 0.3589, 0.1769], ["O", 0.1145, 0.1543, 0.9252], ["Er", 0.9615, 0.2365, 0.5535], ["O", 0.3291, 0.0616, 0.5178], ["O", 0.2997, 0.7379, 0.8724], ["O", 0.6118, 0.9507, 0.2481], ["O", 0.1928, 0.2143, 0.1358], ["O", 0.8665, 0.8096, 0.6156], ["O", 0.1242, 0.9286, 0.5041], ["O", 0.9177, 0.9616, 0.8673], ["O", 0.5471, 0.7298, 0.5509], ["O", 0.1262, 0.8917, 0.731], ["Er", 0.6265, 0.6037, 0.414], ["O", 0.7649, 0.1499, 0.8639], ["O", 0.5483, 0.4269, 0.0138], ["Er", 0.4523, 0.7411, 0.9864], ["Er", 0.3606, 0.6828, 0.2813], ["Er", 0.9833, 0.5785, 0.9953], ["O", 0.8456, 0.7337, 0.9502], ["O", 0.0295, 0.5476, 0.3572], ["O", 0.2848, 0.3098, 0.9477], ["O", 0.5599, 0.1586, 0.4593], ["O", 0.5299, 0.9871, 0.6413], ["O", 0.3751, 0.3259, 0.4946], ["Er", 0.2791, 0.9619, 0.1767], ["Si", 0.0054, 0.4421, 0.7382], ["Er", 0.9236, 0.2566, 0.9694], ["Si", 0.1621, 0.829, 0.6059], ["O", 0.6684, 0.4434, 0.8269], ["O", 0.8005, 0.5445, 0.071], ["O", 0.7332, 0.0222, 0.4776], ["O", 0.7604, 0.2555, 0.5403], ["O", 0.2759, 0.7691, 0.0952], ["O", 0.8538, 0.9551, 0.2372], ["O", 0.7214, 0.7966, 0.3848], ["O", 0.7524, 0.2852, 0.0627], ["O", 0.4181, 0.5483, 0.404], ["Er", 0.3267, 0.4153, 0.7861], ["Er", 0.3153, 0.2529, 0.3178], ["Er", 0.4172, 0.7016, 0.6838], ["Si", 0.4303, 0.4565, 0.5125], ["O", 0.0952, 0.9695, 0.1667], ["O", 0.9577, 0.7484, 0.3817], ["O", 0.471, 0.2861, 0.765], ["O", 0.7337, 0.2081, 0.3146], ["O", 0.9532, 0.1098, 0.4167], ["O", 0.0823, 0.7133, 0.6187], ["Er", 0.7311, 0.4256, 0.6392], ["Er", 0.7278, 0.0943, 0.1645], ["O", 0.1915, 0.417, 0.2754], ["O", 0.0873, 0.3362, 0.4555], ["Er", 0.0227, 0.1363, 0.2427], ["Si", 0.228, 0.1906, 0.9999], ["Si", 0.6568, 0.8179, 0.2588], ["Si", 0.7525, 0.6724, 0.0369], ["O", 0.4176, 0.5779, 0.121], ["O", 0.976, 0.6851, 0.1615], ["O", 0.3744, 0.5169, 0.6288], ["O", 0.1439, 0.4218, 0.7404]]}, "structure_after_r2scan": {"lattice_angstrom": [[11.555, -0.097, 0.05], [-0.097, 10.925, 0.095], [0.05, 0.095, 11.49]], "sites_fractional": [["Si", 0.9314, 0.6484, 0.2827], ["Er", 0.9179, 0.923, 0.3662], ["Si", 0.7009, 0.1558, 0.4385], ["O", 0.1845, 0.5823, 0.0331], ["Er", 0.9755, 0.776, 0.7933], ["O", 0.3938, 0.0773, 0.2626], ["Er", 0.9467, 0.9077, 0.0696], ["Si", 0.2107, 0.7267, 0.995], ["O", 0.3384, 0.0591, 0.9993], ["O", 0.9366, 0.332, 0.2913], ["O", 0.0, 0.2876, 0.8131], ["Si", 0.4773, 0.0375, 0.0043], ["O", 0.9212, 0.4287, 0.6573], ["O", 0.5685, 0.4438, 0.5253], ["O", 0.6884, 0.7486, 0.1377], ["O", 0.8971, 0.1015, 0.6717], ["Si", 0.0432, 0.4225, 0.3263], ["O", 0.0213, 0.3827, 0.059], ["Er", 0.4684, 0.9627, 0.3902], ["Si", 0.4939, 0.4628, 0.1402], ["Er", 0.7153, 0.8453, 0.5687], ["Er", 0.9469, 0.6118, 0.5506], ["O", 0.7109, 0.9569, 0.7513], ["O", 0.2976, 0.8139, 0.6108], ["Si", 0.8197, 0.0514, 0.7808], ["O", 0.3196, 0.8556, 0.3379], ["O", 0.0806, 0.7784, 0.9722], ["Er", 0.7702, 0.3978, 0.2118], ["Er", 0.2047, 0.3996, 0.0957], ["O", 0.8174, 0.5644, 0.3125], ["O", 0.1233, 0.1555, 0.5839], ["O", 0.596, 0.4663, 0.2345], ["O", 0.5051, 0.9059, 0.0507], ["O", 0.5511, 0.1468, 0.0599], ["O", 0.5288, 0.0547, 0.866], ["Si", 0.5668, 0.9565, 0.7667], ["O", 0.5248, 0.8213, 0.8043], ["Er", 0.0664, 0.0942, 0.7617], ["O", 0.9082, 0.1091, 0.0985], ["Er", 0.6088, 0.2528, 0.9071], ["Si", 0.1862, 0.064, 0.4913], ["O", 0.7613, 0.5832, 0.5473], ["O", 0.1819, 0.1109, 0.3561], ["O", 0.4657, 0.5648, 0.8388], ["O", 0.984, 0.5502, 0.8392], ["Si", 0.5842, 0.5182, 0.8968], ["Er", 0.4517, 0.1786, 0.5999], ["O", 0.6392, 0.6434, 0.9492], ["O", 0.5474, 0.7606, 0.3012], ["O", 0.3853, 0.3739, 0.1755], ["O", 0.1248, 0.1, 0.9378], ["Er", 0.9527, 0.2454, 0.5293], ["O", 0.3253, 0.0674, 0.5149], ["O", 0.2981, 0.7319, 0.8851], ["O", 0.6103, 0.9712, 0.263], ["O", 0.2065, 0.183, 0.1333], ["O", 0.8682, 0.7801, 0.6448], ["O", 0.1248, 0.9264, 0.5065], ["O", 0.9158, 0.9799, 0.8608], ["O", 0.5621, 0.736, 0.551], ["O", 0.1168, 0.9099, 0.733], ["Er", 0.6332, 0.61, 0.4084], ["O", 0.7651, 0.165, 0.8505], ["O", 0.5437, 0.4236, 0.0062], ["Er", 0.4605, 0.7406, 0.9747], ["Er", 0.3788, 0.6929, 0.2711], ["Er", 0.9886, 0.583, 0.0275], ["O", 0.8492, 0.7473, 0.9572], ["O", 0.037, 0.5505, 0.2498], ["O", 0.2727, 0.2964, 0.9435], ["O", 0.5604, 0.1489, 0.4536], ["O", 0.526, 0.9969, 0.6402], ["O", 0.3721, 0.3261, 0.4853], ["Er", 0.2476, 0.9658, 0.2087], ["Si", 0.0208, 0.4283, 0.7629], ["Er", 0.908, 0.2539, 0.9752], ["Si", 0.1623, 0.8343, 0.619], ["O", 0.6674, 0.4365, 0.8188], ["O", 0.8028, 0.541, 0.0694], ["O", 0.7498, 0.0189, 0.4682], ["O", 0.7594, 0.2589, 0.5266], ["O", 0.2798, 0.7899, 0.1045], ["O", 0.8059, 0.9258, 0.207], ["O", 0.7437, 0.7944, 0.3794], ["O", 0.7438, 0.2846, 0.0575], ["O", 0.4195, 0.5561, 0.3982], ["Er", 0.3314, 0.4181, 0.7863], ["Er", 0.3283, 0.2436, 0.316], ["Er", 0.4277, 0.7075, 0.6752], ["Si", 0.4292, 0.4611, 0.5073], ["O", 0.0532, 0.9584, 0.218], ["O", 0.9734, 0.7262, 0.3934], ["O", 0.4657, 0.2836, 0.7597], ["O", 0.7254, 0.2114, 0.3059], ["O", 0.9573, 0.111, 0.3991], ["O", 0.0867, 0.7089, 0.6367], ["Er", 0.7219, 0.4219, 0.6325], ["Er", 0.7148, 0.1005, 0.1585], ["O", 0.1605, 0.3559, 0.2819], ["O", 0.0313, 0.4411, 0.4631], ["Er", 0.0338, 0.1654, 0.2361], ["Si", 0.2357, 0.1611, 0.9954], ["Si", 0.6776, 0.8395, 0.2556], ["Si", 0.7519, 0.6745, 0.0361], ["O", 0.4418, 0.5976, 0.1134], ["O", 0.9355, 0.7271, 0.1642], ["O", 0.376, 0.5193, 0.6249], ["O", 0.1568, 0.4351, 0.7325]]}, "run_times": ["r²SCAN and HSE06 on the channel's crystal in our DFT code (4 atoms): 11 s on 16 vCPUs (Intel Xeon).", "melt, quench and vibrations of the glass with PET-MAD, 6 runs (108 atoms): 852 to 1,133 s each on 4 vCPUs (Intel Xeon).", "r²SCAN relaxation of the glass in our DFT code, 6 runs (108 atoms): 168 to 344 s each on 16 vCPUs (AMD EPYC).", "levels of the glass in our DFT code, once with HSE06 and twice with dielectric-dependent PBE0, 6 runs (108 atoms): 267 to 700 s each on 16 vCPUs (AMD EPYC, Intel Xeon).", "melt and quench of the insulator on the channel with PET-MAD, 10 runs (285 atoms): 665 to 1,857 s each on 16 vCPUs (AMD EPYC, Intel Xeon).", "r²SCAN relaxation of the stack in our DFT code, 10 runs (375 atoms): 741 to 1,275 s each on 16 vCPUs (Intel Xeon)."]}